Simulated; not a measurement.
{"property": "core-level binding energies and their shifts (XPS)", "surface": "bare Cu(111)", "species": "What this step leaves on the surface.", "step": "Further dissociation, on bare Cu(111): first MoCl₅ dissociates at its bond to Cl; then the fragment gives Cl to the face; and in this step the fragment gives Cl to the face", "equation": "MoCl₃* → MoCl₂* + Cl*", "notation": "A star marks what is bound to the surface.", "molecules": ["MoCl₅, molybdenum pentachloride"], "structure_from": "r²SCAN+rVV10 in our DFT code relaxed it, after a search with a learned potential. In that functional the step's energy is +0.03 eV, where a negative one is downhill. That doesn't show that the step occurs, and the product may have lower forms.", "series": ["Core levels after a step on several surfaces: first MoCl₅ dissociates at its bond to Cl; then the fragment gives Cl to the face; and in this step the fragment gives Cl to the face, changing the surface", "Core levels after a step on bare Cu(111): MoCl₅ loses one Cl after another, the first as it arrives from the gas, changing the number of ligands already lost"], "slab": "The slab was cut from the bulk crystal, with 4 atomic layers. The lowest 2 are held at the bulk's places. Here its cell has 64 Cu, Mo and 5 Cl in all, on 0.88 nm², which makes 1.14 of the added species per nm².", "definition": "A binding energy is the energy that takes one electron out of that atom's core shell, with the other electrons relaxed and the nuclei held, as in the main line of an X-ray photoelectron spectrum (XPS). It counts from the Fermi level. For a shift from a gas, the clean face's work function is added. A shift is this line less the other, so that a positive one is a higher binding energy. Its initial-state part is the change in the depth of the shell's Kohn–Sham level without a hole, and its final-state part is the rest, which is negative where the hole is better screened. Satellites, multiplets and vibrations are left out.", "method": "Plane-wave PAW DFT in VASP 6.6.1, in r²SCAN, RPBE and PBEsol, all on that one structure, with a cutoff of 450 eV, real-space projectors, Gaussian smearing of 0.15 eV, a shifted 4×4 mesh, and the Coulomb kernel cut off across the vacuum. The PAW files are Cu, Mo_sv and Cl_GW. Each energy is the difference of two self-consistent total energies, with and without the hole (ΔSCF). The hole is spherical and has no spin, and the rest of the core is frozen. The runs are spin-polarised, with a free moment. The electron goes to the Fermi level. Our own classical correction, for a charge and its mirror image with the calculated dipole, takes out the repulsion of the hole's periodic images. Charges are Bader's, from critic2, and count the hole's own. They're only a rough guide to a shift, since a hole makes its atom's basin swell, and the border between two atoms of one element moves easily. So a species' gain of Bader electrons overstates what the hole draws from the slab, most of all where its atom is bonded to the surface. A bond here is a distance within about 0.4 Å of the sum of two covalent radii.", "scale": "The calculation gives only differences, so each functional is made to match one measured line of each element, which no shift depends on: Mo 3d5/2 at 227.9 eV from the Fermi level in molybdenum (as given by the X-Ray Data Booklet); Cl 2p3/2 at 207.39 eV in HCl gas (as given by Beach, 1985); Cu 2p3/2 at 932.7 eV from the Fermi level in copper (as given by the X-Ray Data Booklet).", "known_errors": "Our lab check was on faces of metals, clean and with atoms or small molecules. r²SCAN missed 19 measured shifts of the substrate's own top atoms by 0.07 eV on average, or 20% of their mean size (RPBE by 0.06 eV and PBEsol by 0.06 eV), and by 0.1 at most, and had the right sign in 15 of the 15 of 0.2 eV or more. It missed 34 binding energies by 0.20 eV on average, or 0.05% (RPBE by 0.26 eV and PBEsol by 0.27 eV), and by 0.7 at most. In a change of those from one species or surface to another it missed by 0.29 eV, or 23% of the changes' mean size. That met our own marks. It had no case like this one, with such a species on this sort of substrate, so these values' errors may be larger. A transition metal's own line in a compound is less sure: r²SCAN missed 6 measured shifts of Ti, Cr, Fe and Co between gases by 0.45 eV on average, or 18% (HSE06 by 0.30 eV). The scale of Mo is set in a metallic crystal, and carries over to other materials less well. On such scales r²SCAN's binding energies of gases were off from measurements by -0.1 to +0.1 eV for Sn, -1.2 to -0.3 eV for Ti, -1.1 to -0.3 eV for Cr, +0.3 to +0.4 eV for Fe and +0.2 to +0.9 eV for Co (at most 0.3%), and no other element was tested. A distance between such a line and another element's has that error too, and shifts between like compounds should be surer. On the molecules by which we chose the PAW files, r²SCAN's shifts differed on average from those of all-electron PySCF, whose whole core relaxes, by 0.17 eV for Mo (3%; 4 molecules; 0.04 eV in the final-state part alone), 0.09 eV for Cl (3%; 7 molecules; 0.03 eV in the final-state part alone) and 0.09 eV for Cu (16%; 3 molecules; 0.10 eV in the final-state part alone). In tests on Al, Cu or Ru, a line moved by 0.02 eV on average and 0.07 at most with the holes twice as far apart, at the same coverage (6 holes, in PBEsol); by 0.01 eV on average and 0.02 at most with a finer k-mesh (6 holes, in PBEsol); by 0.04 eV on average and 0.14 at most with a cutoff of 600 eV and exact projectors (6 holes, in r²SCAN). At the top of a tall species the holes' distance moved one by 0.11 eV. No thicker slab of a metal was tested. No shift of a surface species from a free molecule was checked against measurements, and such a one also has the error of the face's vacuum level. The lines are for this coverage, and include the field of the species in the other cells. In three PBEsol tests outside metals, a quarter of the coverage moved a line by 0.14 to 0.37 eV, or 14 to 27% of the species' change to the vacuum level. A line also depends on its structure: bonds 0.02 Å shorter moved one molecule's Hf 4f by 0.22 eV.", "substrate": {"about": "Its own lines are of a hole in a supercell of 64 atoms of the bulk crystal, at the slab's calculated lattice. The scales' crystals have lattices of their own, so even a pure metal's line can differ a little from the one that sets its scale.", "binding_energy_eV": {"Cu 2p3/2": {"r²SCAN": 932.8, "RPBE": 932.81, "PBEsol": 932.81}}, "clean_face's_work_function_eV": {"r²SCAN": 4.85, "RPBE": 4.61, "PBEsol": 4.92}, "work_function_with_the_species_in_r²SCAN_eV": 5.06}, "lines": [{"line": "Mo 3d5/2", "atom": "Mo1", "which_is": "Mo in Cl2Mo, bonded to 2 Cl, and to 4 Cu of the surface", "atoms_like_it_with_itself": 1, "bond_lengths_ang": {"Cl": [2.36, 2.36], "surface Cu": [2.48, 2.5, 2.85, 2.91]}, "height_over_the_clean_face's_outermost_heavy_atom_ang": 2.0, "doubt": "The atom has a moment, so its measured line is split by the hole's spin, and this is only about the mean of those parts.", "binding_energy_eV": {"r²SCAN": 227.52, "RPBE": 227.59, "PBEsol": 227.63}, "shifts": [{"from": "free Mo(CO)6's Mo bonded to 6 C", "eV": {"r²SCAN": -2.48, "RPBE": -2.51, "PBEsol": -2.24}, "initial-state_part_in_r²SCAN_eV": 0.45, "final-state_part_in_r²SCAN_eV": -2.93}], "in_r²SCAN": {"bader_charge_without_and_with_the_hole_e": [0.98, 0.77], "species'_gain_of_bader_electrons_with_the_hole": 1.12, "moment_without_and_with_the_hole_muB": [2.7, 2.91], "correction_for_the_hole's_images_already_included_eV": 0.0}}, {"line": "Cl 2p3/2", "atom": "Cl2", "which_is": "Cl, bonded to 3 Cu of the surface", "atoms_like_it_with_itself": 3, "bond_lengths_ang": {"surface Cu": [2.32, 2.35, 2.37]}, "height_over_the_clean_face's_outermost_heavy_atom_ang": 1.8, "binding_energy_eV": {"r²SCAN": 198.3, "RPBE": 198.37, "PBEsol": 198.39}, "shifts": [{"from": "free HCl's Cl bonded to H", "eV": {"r²SCAN": -4.24, "RPBE": -4.41, "PBEsol": -4.07}, "initial-state_part_in_r²SCAN_eV": 0.1, "final-state_part_in_r²SCAN_eV": -4.34}], "in_r²SCAN": {"bader_charge_without_and_with_the_hole_e": [-0.52, -0.01], "species'_gain_of_bader_electrons_with_the_hole": 0.62, "correction_for_the_hole's_images_already_included_eV": -0.01}}, {"line": "Cl 2p3/2", "atom": "Cl3", "which_is": "Cl in Cl2Mo, bonded to Mo, and to Cu of the surface", "atoms_like_it_with_itself": 2, "bond_lengths_ang": {"Mo": [2.36], "surface Cu": [2.48]}, "height_over_the_clean_face's_outermost_heavy_atom_ang": 2.6, "binding_energy_eV": {"r²SCAN": 198.28, "RPBE": 198.37, "PBEsol": 198.41}, "shifts": [{"from": "free HCl's Cl bonded to H", "eV": {"r²SCAN": -4.26, "RPBE": -4.41, "PBEsol": -4.05}, "initial-state_part_in_r²SCAN_eV": -0.08, "final-state_part_in_r²SCAN_eV": -4.18}], "in_r²SCAN": {"bader_charge_without_and_with_the_hole_e": [-0.58, -0.03], "species'_gain_of_bader_electrons_with_the_hole": 0.73, "correction_for_the_hole's_images_already_included_eV": -0.02}}, {"line": "Cu 2p3/2", "atom": "Cu4", "which_is": "surface Cu bonded to 9 Cu, and to Cl and Mo of the species", "atoms_like_it_with_itself": 2, "bond_lengths_ang": {"Cu": "2.48 to 2.60", "species Cl": [2.48], "species Mo": [2.91]}, "height_over_the_clean_face's_outermost_heavy_atom_ang": 0.1, "binding_energy_eV": {"r²SCAN": 932.61, "RPBE": 932.61, "PBEsol": 932.61}, "shifts": [{"from": "the substrate's own line", "eV": {"r²SCAN": -0.19, "RPBE": -0.2, "PBEsol": -0.2}, "initial-state_part_in_r²SCAN_eV": -0.29, "final-state_part_in_r²SCAN_eV": 0.1}], "in_r²SCAN": {"bader_charge_without_and_with_the_hole_e": [0.12, 0.63], "range_of_the_like_atoms'_initial-state_shifts_from_this_one_eV": [0.0, 0.09], "correction_for_the_hole's_images_already_included_eV": 0.0}}, {"line": "Cu 2p3/2", "atom": "Cu5", "which_is": "surface Cu bonded to 9 Cu, and to Mo of the species", "atoms_like_it_with_itself": 2, "bond_lengths_ang": {"Cu": "2.44 to 2.57", "species Mo": [2.5]}, "height_over_the_clean_face's_outermost_heavy_atom_ang": -0.1, "binding_energy_eV": {"r²SCAN": 932.83, "RPBE": 932.84, "PBEsol": 932.84}, "shifts": [{"from": "the substrate's own line", "eV": {"r²SCAN": 0.03, "RPBE": 0.03, "PBEsol": 0.03}, "initial-state_part_in_r²SCAN_eV": 0.15, "final-state_part_in_r²SCAN_eV": -0.12}], "in_r²SCAN": {"bader_charge_without_and_with_the_hole_e": [-0.13, 0.36], "range_of_the_like_atoms'_initial-state_shifts_from_this_one_eV": [0.0, 0.09], "correction_for_the_hole's_images_already_included_eV": 0.0}}, {"line": "Cu 2p3/2", "atom": "Cu6", "which_is": "surface Cu bonded to 9 Cu, and to Cl of the species", "atoms_like_it_with_itself": 9, "bond_lengths_ang": {"Cu": "2.48 to 2.58", "species Cl": [2.35]}, "height_over_the_clean_face's_outermost_heavy_atom_ang": 0.0, "binding_energy_eV": {"r²SCAN": 932.65, "RPBE": 932.64, "PBEsol": 932.64}, "shifts": [{"from": "the substrate's own line", "eV": {"r²SCAN": -0.16, "RPBE": -0.17, "PBEsol": -0.17}, "initial-state_part_in_r²SCAN_eV": -0.37, "final-state_part_in_r²SCAN_eV": 0.21}], "in_r²SCAN": {"bader_charge_without_and_with_the_hole_e": [0.15, 0.65], "range_of_the_like_atoms'_initial-state_shifts_from_this_one_eV": [-0.1, 0.04], "correction_for_the_hole's_images_already_included_eV": 0.0}}], "agreement_of_the_functionals": {"shifts_whose_sign_they_agree_on": 5, "shifts_whose_sign_they_disagree_on": 0, "other_shifts_within_0.1_eV_of_zero_in_one_or_more": 1, "their_mean_span": "0.17 eV, or 9% of the shifts' mean size"}, "clean_face's_top_atoms'_binding_energies_in_r²SCAN_eV": ["Cu bonded to 9 Cu, 0.0 Å deep: 932.48", "Cu bonded to 12 Cu, 2.0 Å deep: 932.77"], "structure": {"about": "In Å, with z along the outward normal. The atoms with lines are numbered, and the rest of the species and the slab's nearest atoms follow.", "cell_ang": [[10.07, 0.0, 0.0], [-5.035, 8.721, 0.0], [0.0, 0.0, 19.0]], "atoms": ["Mo1 0.00 0.00 0.00", "Cl2 4.57 0.42 -0.19", "Cl3 1.73 -1.52 0.52", "Cu4 1.93 -1.06 -1.91", "Cu5 0.74 1.13 -2.11", "Cu6 4.51 -1.06 -2.02", "Cl 8.29 -4.69 -0.16", "Cl -1.91 1.28 0.53", "Cl 4.54 -3.92 -0.19", "Cu 5.80 1.16 -2.02", "Cu 5.79 -3.19 -2.02", "Cu 3.20 -3.22 -2.00", "Cu 7.02 -5.43 -2.02", "Cu 8.28 -3.19 -1.99", "Cu 9.57 -5.39 -2.02", "Cu 4.51 -5.44 -2.00", "Cu 3.20 1.13 -1.99", "Cu 2.00 1.87 -4.06", "Cu -0.55 1.88 -4.05", "Cu -1.78 1.13 -1.91", "Cu 0.74 -0.33 -4.11", "Cu 4.50 -2.49 -4.05", "Cu 0.72 -3.22 -2.07", "Cu -0.57 -1.07 -2.16", "Cu 3.23 -0.32 -4.04", "Cu 5.75 -0.31 -4.08", "Cu 7.04 -1.03 -2.08", "Cu 2.00 -2.49 -4.04", "Cu 5.76 -4.69 -4.05", "Cu 12.05 -5.39 -2.08", "Cu 7.01 -2.51 -4.04", "Cu -1.80 -0.29 -4.10", "Cu 4.50 1.86 -4.05"]}, "run_times": ["the ground state of a slab in VASP, in PBEsol and then RPBE and then r²SCAN (70 atoms): 3,233 s on 16 vCPUs (AMD EPYC).", "a core hole of a slab in VASP, in PBEsol and then RPBE and then r²SCAN, 6 runs (70 atoms): 4,128 to 7,749 s each on 16 vCPUs (AMD EPYC, Intel Xeon)."]}